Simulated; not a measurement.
{"material": "amorphous Si₆₀C₄₀ at 2.644 g/cm³", "nominal_atomic_percent": {"C": 40.0, "Si": 60.0}, "how_its_cells_were_made": "Learned potentials (NEPs) cooled 6 melts of about 100 atoms (starting temperature 3400 to 3800 K) at 30 to 510 K/ps, at the stated density. Of several coolings of each, the amorphous one of lowest energy was annealed by the learned potential PET-MAD. The amorphous ones were 5 from the NEP fitted to PBEsol. VASP, in r²SCAN+rVV10 without spin, then relaxed each glass's atoms at 0 K. Springs hindered gas molecules from forming while it was hot. The density is an input. So fast a quench leaves far more dangling bonds than a real film has, and the composition may really crystallise or unmix.", "remarks": ["Some of these results are doubtful; see the notes after them."], "cell": "Number 1 of 5. One cell's values scatter about the glass's.", "atoms_in_the_cell": {"C": 40, "Si": 60}, "structure": {"method": "A learned potential's quench, last relaxed in r²SCAN+rVV10 by our DFT code.", "cubic_cell_side_angstrom": 11.079, "positions_angstrom": {"C": [[10.57, 8.29, 8.34], [6.01, 1.7, 2.21], [4.43, 7.98, 10.17], [6.72, 1.05, 10.24], [7.55, 9.33, 9.41], [8.56, 3.18, 1.9], [3.74, 8.18, 2.05], [6.27, 0.11, 7.08], [2.97, 3.75, 6.27], [10.58, 7.29, 5.25], [1.46, 6.61, 10.22], [9.74, 8.12, 0.49], [10.08, 10.73, 9.98], [8.0, 0.67, 4.33], [1.45, 1.3, 10.5], [0.62, 4.49, 4.52], [8.43, 0.13, 1.06], [6.6, 7.04, 1.32], [8.58, 8.86, 3.21], [6.04, 4.75, 3.16], [6.26, 4.17, 0.04], [5.6, 3.04, 8.17], [11.04, 10.83, 2.07], [5.07, 5.46, 6.39], [1.94, 6.67, 6.86], [3.45, 5.03, 9.11], [1.58, 9.29, 0.19], [3.75, 5.5, 1.05], [0.97, 6.76, 2.3], [3.42, 0.25, 1.61], [5.94, 7.76, 4.4], [3.39, 3.17, 3.05], [9.23, 0.53, 7.26], [9.13, 5.89, 2.87], [6.03, 9.72, 1.44], [3.33, 5.99, 4.11], [4.87, 10.73, 4.26], [4.14, 2.61, 11.01], [5.82, 2.58, 5.17], [8.32, 9.11, 6.24]], "Si": [[8.42, 10.01, 4.59], [7.58, 3.38, 5.55], [2.79, 9.03, 9.8], [0.08, 2.56, 4.98], [5.1, 0.01, 2.38], [10.61, 0.06, 8.25], [5.16, 5.97, 4.48], [2.63, 1.44, 2.96], [3.61, 11.0, 8.77], [5.28, 3.03, 3.4], [10.47, 3.28, 1.71], [1.14, 10.06, 3.45], [1.61, 1.07, 8.55], [6.14, 0.73, 5.26], [10.98, 5.25, 2.85], [4.61, 8.98, 5.01], [7.35, 7.5, 5.66], [0.59, 7.63, 0.55], [6.47, 6.23, 7.46], [3.39, 6.36, 10.45], [9.05, 7.2, 4.14], [9.06, 1.6, 5.73], [8.15, 4.31, 0.21], [0.37, 5.74, 6.03], [3.31, 5.39, 7.23], [7.95, 4.44, 3.28], [7.03, 10.45, 0.0], [5.0, 9.75, 7.28], [7.85, 1.4, 2.39], [5.66, 5.38, 1.41], [3.24, 1.02, 11.01], [1.5, 4.81, 9.61], [1.11, 3.08, 0.1], [5.9, 2.33, 0.43], [9.48, 9.77, 1.75], [8.51, 6.6, 1.1], [5.1, 8.22, 0.84], [3.16, 3.71, 1.21], [11.02, 4.27, 7.96], [7.31, 3.98, 7.87], [9.97, 8.33, 6.67], [0.81, 7.88, 3.93], [2.95, 0.21, 4.89], [2.92, 6.6, 2.37], [1.48, 2.72, 6.88], [0.5, 10.85, 0.13], [9.43, 8.93, 9.82], [8.8, 1.02, 10.46], [5.81, 1.21, 8.56], [2.57, 4.29, 4.44], [9.12, 3.3, 9.34], [2.64, 9.58, 1.76], [4.8, 3.83, 9.71], [0.31, 1.48, 2.82], [4.85, 3.5, 6.48], [2.7, 7.45, 5.2], [5.92, 8.2, 8.87], [6.74, 8.36, 2.7], [7.85, 10.37, 7.6], [1.28, 7.62, 8.51]]}}, "density": {"method": "It's an input.", "g_per_cm3": 2.64}, "pressure": {"method": "The static pressure at that density, in r²SCAN+rVV10 by our DFT code.", "known_error": "It was within 1.5 GPa of VASP's in 19 films. It depends on the quench, and isn't a prediction of a deposited film's stress.", "gpa": -8.4}, "thermal_conductivity": {"method": "Calculated by the harmonic theory of Allen and Feldman, in r²SCAN+rVV10 without spin, by our plane-wave PAW DFT code. That relaxed the cell's atoms again at its volume, to 0.003 eV/Å, and found its force constants by perturbation theory, at 500 eV and the k-point (¼, ¼, ¼). They were interpolated to 4×4×4 wavevectors, with the long-ranged forces of the Born charges. A mode's diffusivity sums its couplings to the others by the heat flux, and we gave that sum's delta function a Gaussian's standard deviation of 1.5 meV, which is four spacings of the lower half of the modes. The modes have Bose–Einstein statistics, and the structure is frozen at every temperature. Anharmonicity, the long free paths of sound waves, any electrons' heat and a film's interfaces are left out.", "known_error": "It failed its check, and can read far too low. For 17 films of silicon nitride, silicon and carbon at room temperature, it gave a median 0.7 of the measured value, and 0.4 to 1.0 for eight in ten. It told them apart no better than one constant does. Hydrogenated silicon came out at a third of the measured value, and a bulk diamond-like carbon at under a tenth. Three carbon films read 0.8 to 1.5 at room temperature, and 0.4 to 0.9 at 100 K.", "cautions": ["Some of these results are doubtful; see the notes after them."], "at_300_k_w_per_m_k": 1.19, "along_x_y_and_z_at_300_k_w_per_m_k": [1.15, 1.21, 1.22], "by_temperature_w_per_m_k": {"100 K": 0.513, "150 K": 0.792, "200 K": 0.982, "250 K": 1.11, "300 K": 1.19, "400 K": 1.3, "500 K": 1.35, "600 K": 1.38}, "notes_on_the_results": {"cautions": ["In this cell, halving or doubling the Gaussian changes the value at 300 K by 12%.", "In this cell, halving or doubling the Gaussian changes the value at 100 K by 24%."]}}, "dielectric_response": {"method": "Perturbation theory in r²SCAN+rVV10 by our DFT code, on a shifted 2×2×2 mesh, with the ions' part from the harmonic modes at Γ. One soft mode can dominate that part in a cell.", "known_error": "These weren't checked against measurements, and defect levels in a quenched cell's gap can inflate them. In 16 cells the electronic constant was a median 7% above that of a method in VASP, and the static one 11%.", "electronic_dielectric_constant": 11.0, "static_dielectric_constant": 15.2, "mean_born_charges_e": {"C": -2.92, "Si": 1.95}}, "notes_on_the_results": {"remarks": ["1 of the 6 melts ended with crystallites or stacked layers, and is left out."]}, "run_times": ["r²SCAN+rVV10 relaxation, perturbation theory with a field and Allen–Feldman sums in our DFT code (100 atoms): 557 s on 16 vCPUs (AMD EPYC)."]}